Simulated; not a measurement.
{"material": "amorphous Tb₀.₈Ge₀.₂O₁.₁₆N₀.₂₉ on 4H-SiC", "family": "amorphous insulators on GaN and silicon carbide", "design": {"channel": "4H-SiC", "host": "Tb", "guest": "Ge", "share": 0.2, "nitrogen": 0.2}, "what": "one cell of amorphous Tb₀.₈Ge₀.₂O₁.₁₆N₀.₂₉", "formula": "Tb32Ge8N12O46", "method": "Quenched from the melt with the learned potential PET-MAD, which also gave the vibrations, and relaxed with its cell in r²SCAN (our DFT code). The gap with vibrations is from one snapshot, so its difference from the gap at rest is noisy. A gap is at Γ. It passes over one filled level for every 20 anions, and up to as many empty ones that are spread over fewer than ten atoms. The optical permittivity is from r²SCAN in VASP.", "check_against_measurements": {"summary": "Barriers for holes were compared with 18 photoemission values from three groups, mostly of simple oxides on GaN. A change of insulator within one group's values was 0.63 eV off, against 1.03 eV for predicting no change, but among the metal oxides alone it was hardly better than predicting no change. Barriers for electrons failed the same check (1.6 eV off, no better than no change), and oxynitrides, the interface's own dipole and the other properties are unchecked.", "properties": {"barrier for holes": {"bar": "missed, with an error in a change of 0.63 eV, where 0.5 was allowed and predicting no change gives 1.03", "least_change_taken_as_resolved": "0.65 eV"}}, "failed": {"barrier for electrons": "an error in a change of 1.63 eV, against a bar of 0.50 and 1.60 for predicting no change"}}, "known_limit": "Against 12 measured cases on GaN and SiC, ten of this method's conduction edges were within about 0.8 eV, as often high as low. MgO's was about 3 eV too low, and that of an oxide of Al and Ti 1.5 eV too high. So a change in the barrier for electrons between insulators was no better than predicting none. Where our DFT code holds a lanthanide's 4f shell in the core, it uses pslibrary's PAW files with an added f projector. That projector was set by agreement with VASP, so a repeat in VASP isn't wholly independent.", "caveats": ["The learned potential treated Tb as Y. DFT has Tb with its 4f shell in the core, so the edges leave out any 4f levels.", "By our own rule, a cell is partly crystallised if its cations' strongest Bragg peak is over half a perfect crystal's. Glassy ones have 0.15 to 0.4 of it, and some lie between.", "The hybrid's gaps of these glasses can miss those of real films by about 2 eV either way. Silica's is 9.9 eV against a measured 8.9 (Afanas'ev and Stesmans, 2000), and MgO's barriers on GaN are 2.3 eV for holes and 0.1 for electrons, against a measured 1.2 and 2.8 (Supardan and colleagues, 2019)."], "quench_ps": 14.1, "partly_crystallised": false, "density_g_cm3": 7.349, "optical_permittivity_zz": 4.091, "gap_ev": {"r2scan": 2.952, "hse06": 3.794, "dielectric_dependent_pbe0": 4.475, "dielectric_dependent_pbe0_with_vibrations": 4.046}, "cations": {"Ge": {"anions_around": 4.0, "median_bond_angstrom": 1.815}, "Tb": {"anions_around": 6.188, "median_bond_angstrom": 2.318}}, "largest_force_left_ev_angstrom": 0.045, "structure_from_learned_potential": {"lattice_angstrom": [[11.396, 0.0, 0.0], [0.0, 11.396, 0.0], [0.0, 0.0, 11.396]], "sites_fractional": [["O", 0.7479, 0.813, 0.4999], ["O", 0.8386, 0.4301, 0.8656], ["O", 0.3724, 0.8577, 0.707], ["N", 0.8944, 0.7086, 0.9061], ["Ge", 0.4319, 0.5396, 0.6078], ["Tb", 0.8354, 0.6451, 0.091], ["O", 0.2242, 0.9873, 0.5377], ["Ge", 0.3681, 0.8465, 0.2211], ["Tb", 0.4944, 0.1737, 0.1524], ["O", 0.5069, 0.5505, 0.9237], ["O", 0.8918, 0.2821, 0.5443], ["Tb", 0.9761, 0.0921, 0.5736], ["O", 0.8397, 0.0018, 0.2096], ["O", 0.7279, 0.8204, 0.7452], ["O", 0.9973, 0.6597, 0.1925], ["Ge", 0.9822, 0.0817, 0.2], ["Tb", 0.6386, 0.4355, 0.8471], ["O", 0.545, 0.2771, 0.9045], ["Tb", 0.6356, 0.416, 0.2684], ["Tb", 0.3566, 0.2412, 0.8834], ["N", 0.0998, 0.8902, 0.8831], ["O", 0.5705, 0.0497, 0.0275], ["Tb", 0.2352, 0.9931, 0.9956], ["N", 0.6773, 0.7528, 0.0181], ["Tb", 0.6745, 0.9247, 0.1208], ["Tb", 0.7617, 0.4173, 0.5387], ["Tb", 0.8352, 0.3218, 0.0735], ["O", 0.6372, 0.3011, 0.4401], ["Ge", 0.7644, 0.8042, 0.8955], ["O", 0.9821, 0.9129, 0.6295], ["O", 0.3173, 0.1736, 0.0594], ["Tb", 0.6604, 0.1149, 0.8693], ["Tb", 0.3157, 0.5438, 0.9142], ["Ge", 0.4719, 0.0127, 0.3864], ["Tb", 0.1775, 0.6829, 0.1335], ["Tb", 0.0357, 0.476, 0.8816], ["Tb", 0.6064, 0.7358, 0.385], ["N", 0.1271, 0.2242, 0.5156], ["Tb", 0.7595, 0.1731, 0.3376], ["N", 0.0657, 0.0887, 0.0653], ["O", 0.7074, 0.4961, 0.0991], ["Tb", 0.2407, 0.1459, 0.3872], ["Tb", 0.0215, 0.3368, 0.3922], ["Tb", 0.3721, 0.0455, 0.6602], ["Tb", 0.3444, 0.4793, 0.2954], ["O", 0.2251, 0.3759, 0.9318], ["O", 0.7852, 0.9545, 0.9436], ["O", 0.0994, 0.4071, 0.7019], ["O", 0.3095, 0.8357, 0.0756], ["O", 0.8492, 0.581, 0.5501], ["O", 0.3334, 0.5624, 0.1145], ["N", 0.9358, 0.227, 0.2444], ["N", 0.5023, 0.895, 0.4892], ["O", 0.3179, 0.2508, 0.6863], ["O", 0.0857, 0.5139, 0.4223], ["Tb", 0.8687, 0.8861, 0.3684], ["Ge", 0.3998, 0.7975, 0.5695], ["O", 0.2, 0.3098, 0.2814], ["O", 0.2552, 0.7422, 0.5464], ["Tb", 0.1477, 0.2788, 0.0976], ["O", 0.7691, 0.7407, 0.2692], ["N", 0.0539, 0.1665, 0.7545], ["O", 0.5538, 0.4594, 0.6517], ["O", 0.4234, 0.1391, 0.472], ["Tb", 0.1626, 0.5642, 0.5941], ["Tb", 0.9287, 0.6062, 0.3675], ["O", 0.3276, 0.5617, 0.7164], ["O", 0.006, 0.402, 0.053], ["O", 0.5589, 0.0932, 0.6872], ["O", 0.8103, 0.0428, 0.4697], ["O", 0.0544, 0.0064, 0.327], ["O", 0.6939, 0.307, 0.7003], ["O", 0.0003, 0.7679, 0.4398], ["N", 0.1406, 0.6286, 0.948], ["O", 0.4959, 0.6737, 0.5575], ["O", 0.5331, 0.5761, 0.2941], ["Tb", 0.6983, 0.9657, 0.6128], ["Tb", 0.9585, 0.0393, 0.888], ["O", 0.3164, 0.0608, 0.8391], ["N", 0.0665, 0.687, 0.7154], ["O", 0.5954, 0.0528, 0.2992], ["N", 0.2798, 0.7413, 0.2976], ["Tb", 0.5293, 0.2667, 0.5932], ["O", 0.5236, 0.8126, 0.2129], ["Tb", 0.1663, 0.8535, 0.4052], ["Tb", 0.1575, 0.8657, 0.693], ["Tb", 0.8744, 0.2724, 0.7525], ["Ge", 0.0506, 0.7375, 0.8729], ["N", 0.3528, 0.9989, 0.2791], ["O", 0.822, 0.4386, 0.3486], ["O", 0.6801, 0.2502, 0.1762], ["O", 0.826, 0.1957, 0.932], ["Ge", 0.1533, 0.26, 0.6683], ["O", 0.8163, 0.0806, 0.7245], ["O", 0.3521, 0.4758, 0.4939], ["Tb", 0.5387, 0.6324, 0.0926], ["Tb", 0.8852, 0.7407, 0.6414], ["O", 0.4577, 0.3432, 0.2392]]}, "structure_after_r2scan": {"lattice_angstrom": [[11.141, -0.172, 0.023], [-0.172, 11.812, -0.045], [0.023, -0.045, 11.284]], "sites_fractional": [["O", 0.7469, 0.8178, 0.4992], ["O", 0.842, 0.4159, 0.8716], ["O", 0.3763, 0.8699, 0.7118], ["N", 0.8805, 0.7097, 0.8901], ["Ge", 0.439, 0.5473, 0.6106], ["Tb", 0.8354, 0.6497, 0.0849], ["O", 0.1997, 0.9898, 0.5431], ["Ge", 0.3726, 0.8443, 0.2224], ["Tb", 0.4978, 0.1765, 0.1605], ["O", 0.5079, 0.5431, 0.9261], ["O", 0.8886, 0.2738, 0.5324], ["Tb", 0.9929, 0.0805, 0.5706], ["O", 0.8377, 0.9967, 0.2049], ["O", 0.7118, 0.8255, 0.7424], ["O", 0.9986, 0.681, 0.1932], ["Ge", 0.9804, 0.0764, 0.1943], ["Tb", 0.6419, 0.4322, 0.8515], ["O", 0.5519, 0.2749, 0.9135], ["Tb", 0.638, 0.4191, 0.269], ["Tb", 0.3582, 0.2382, 0.8895], ["N", 0.1047, 0.8733, 0.8981], ["O", 0.5628, 0.0513, 0.0297], ["Tb", 0.2398, 0.9897, 0.0015], ["N", 0.6718, 0.7557, 0.0199], ["Tb", 0.6687, 0.9288, 0.1165], ["Tb", 0.7662, 0.4166, 0.5407], ["Tb", 0.8328, 0.3183, 0.0685], ["O", 0.6359, 0.3075, 0.4396], ["Ge", 0.7537, 0.8058, 0.8921], ["O", 0.9744, 0.9224, 0.6756], ["O", 0.3172, 0.173, 0.0667], ["Tb", 0.6558, 0.1126, 0.868], ["Tb", 0.3143, 0.5359, 0.9143], ["Ge", 0.4698, 0.0124, 0.3883], ["Tb", 0.1804, 0.6929, 0.1223], ["Tb", 0.0399, 0.458, 0.8819], ["Tb", 0.6041, 0.7328, 0.386], ["N", 0.1376, 0.2273, 0.5098], ["Tb", 0.7668, 0.1787, 0.3509], ["N", 0.0661, 0.0812, 0.0594], ["O", 0.7081, 0.4979, 0.0946], ["Tb", 0.2315, 0.1417, 0.3704], ["Tb", 0.0272, 0.3405, 0.3886], ["Tb", 0.3606, 0.051, 0.6573], ["Tb", 0.3363, 0.4781, 0.2942], ["O", 0.2247, 0.3687, 0.9316], ["O", 0.7795, 0.9529, 0.9384], ["O", 0.1074, 0.4082, 0.6927], ["O", 0.3222, 0.8354, 0.0721], ["O", 0.8393, 0.5872, 0.5461], ["O", 0.3309, 0.5667, 0.1124], ["N", 0.9453, 0.2188, 0.2426], ["N", 0.5026, 0.9, 0.4907], ["O", 0.3252, 0.2559, 0.6879], ["O", 0.0944, 0.5188, 0.4132], ["Tb", 0.8689, 0.8814, 0.3609], ["Ge", 0.4074, 0.8027, 0.5782], ["O", 0.2018, 0.3123, 0.2788], ["O", 0.2599, 0.7497, 0.5481], ["Tb", 0.1422, 0.2695, 0.0983], ["O", 0.7703, 0.7281, 0.2721], ["N", 0.0588, 0.1714, 0.7494], ["O", 0.5572, 0.4634, 0.6518], ["O", 0.4153, 0.1362, 0.4674], ["Tb", 0.1663, 0.5706, 0.5914], ["Tb", 0.9315, 0.6092, 0.3672], ["O", 0.3308, 0.5713, 0.7183], ["O", 0.0093, 0.398, 0.0606], ["O", 0.5538, 0.0999, 0.6832], ["O", 0.8203, 0.0365, 0.4677], ["O", 0.0577, 0.0048, 0.3229], ["O", 0.6908, 0.3095, 0.699], ["O", 0.9975, 0.775, 0.4545], ["N", 0.1298, 0.6169, 0.943], ["O", 0.5022, 0.6821, 0.5667], ["O", 0.5319, 0.574, 0.2946], ["Tb", 0.6941, 0.9666, 0.6095], ["Tb", 0.9598, 0.0259, 0.8717], ["O", 0.3095, 0.0649, 0.8405], ["N", 0.0649, 0.6891, 0.7098], ["O", 0.5971, 0.0598, 0.3049], ["N", 0.2821, 0.7399, 0.2959], ["Tb", 0.5218, 0.27, 0.5944], ["O", 0.5303, 0.8146, 0.2202], ["Tb", 0.17, 0.8533, 0.4036], ["Tb", 0.1587, 0.8591, 0.7009], ["Tb", 0.8739, 0.2608, 0.7478], ["Ge", 0.0449, 0.7272, 0.8705], ["N", 0.3502, 0.9904, 0.2799], ["O", 0.834, 0.4372, 0.3483], ["O", 0.6837, 0.2539, 0.1849], ["O", 0.8284, 0.1887, 0.9308], ["Ge", 0.1585, 0.2654, 0.6631], ["O", 0.8106, 0.0834, 0.7223], ["O", 0.3537, 0.4884, 0.495], ["Tb", 0.5362, 0.6295, 0.0963], ["Tb", 0.8771, 0.7443, 0.644], ["O", 0.456, 0.3481, 0.2356]]}, "run_times": ["r²SCAN and HSE06 on the channel's crystal in our DFT code (8 atoms): 8 s on 16 vCPUs (Intel Xeon).", "melt, quench and vibrations of the glass with PET-MAD, 6 runs (98 atoms): 999 to 2,184 s each on 4 vCPUs (AMD EPYC, Intel Xeon).", "r²SCAN relaxation of the glass in our DFT code, 6 runs (98 atoms): 214 to 774 s each on 16 vCPUs (AMD EPYC, Intel Xeon).", "levels of the glass in our DFT code, once with HSE06 and twice with dielectric-dependent PBE0, 6 runs (98 atoms): 334 to 624 s each on 16 vCPUs (Intel Xeon).", "melt and quench of the insulator on the channel with PET-MAD, 10 runs (277 atoms): 549 to 6,176 s each on 16 vCPUs (AMD EPYC, Intel Xeon).", "r²SCAN relaxation of the stack in our DFT code, 10 runs (373 atoms): 424 to 878 s each on 16 vCPUs (AMD EPYC, Intel Xeon)."]}